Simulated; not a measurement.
{"formula": "Cr2S3", "space_group": "P2_1/m", "property": "band gap", "method": {"name": "HSE06, without phonons or spin–orbit coupling", "program": "dft", "known_error": "In our tests on 44 magnetic insulators of 3d metals, HSE06 missed the measured gap, mostly an edge of absorption, by 0.7 eV on average, and was usually too wide."}, "notes": ["Whether the gap is direct is judged in the zone of the magnetic cell, which is twice as large as the crystal's primitive cell and folds its bands.", "HSE06 can open a false gap in a magnetic chalcogenide, pnictide or intermetallic compound of V, Cr, Fe, Co or Ni that is really a metal, or make a real gap far too wide: in one of our tests three times the measured one.", "The remaining notes are on the crystal's structure and ground state.", "r²SCAN can choose the wrong magnetic order, or give one to a crystal that really has none."], "caution": "The crystal's structure or ground state is in some doubt; see the notes after the results.", "structure": {"cell": {"a": 6.011, "b": 3.449, "c": 8.68, "beta": 102.9}, "sites": [["Cr", "2e", 0.1369, 0.25, 0.1595], ["Cr", "2e", 0.2728, 0.25, 0.5109], ["S", "2e", 0.5232, 0.25, 0.334], ["S", "2e", 0.7715, 0.25, 0.9963], ["S", "2e", 0.962, 0.25, 0.652]], "relaxed_in": "r²SCAN", "starting_structure": "a calculated one from the Alexandria database"}, "values": {"band_gap_eV": 1.65, "gap_type": "indirect", "least_direct_gap_eV": 2.07}, "measured": ["Measured on Cr2S3 (phase not stated): band gap 0.9 eV.", "Measured on Cr2S3 (R-3): band gap 0.98 eV (powder, UV-Vis absorption).", "Measured on Cr2S3 (phase not stated): band gap 0.9 eV (n-type)."], "ground_state": {"method": "r²SCAN", "program": "dft", "energy_above_hull_meV_per_atom": 13, "band_gap_eV": 1.0, "magnetic_order": "antiferromagnetic"}, "notes_on_the_results": {"notes": ["The remaining notes are on the crystal's structure and ground state.", "The crystal lies 13 meV per atom above another structure of this formula, a measured one (COD 9007441) in space group R-3.", "Against the structure on which the magnetic orders were first compared, the lowest one's relaxation strains the crystal by up to 1.2% and shifts atoms by up to 0.08 Å."]}, "run_times": {"this_property": ["HSE06 single point with band energies (20 atoms, 30 k-points, bands at 10 k-points, spin-polarised): 53 s on 16 vCPUs (Intel Xeon)."]}}